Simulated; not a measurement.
{"property": "adsorption energy", "adsorbate": "BCl3", "adsorbate_name": "boron trichloride", "adsorbate_formula": "BCl3", "surface": "bare NiO(100)", "series": ["Adsorption of BCl3 on bare oxides, changing the oxide"], "definition": "The energy of the slab with one adsorbate, less those of the relaxed clean slab and the free adsorbate, so that a negative one means binding. It has no zero-point, thermal or spin–orbit term.", "method": "Plane-wave PAW DFT, with a dipole correction and Gaussian smearing of 0.01 eV, extrapolated to none. r²SCAN+rVV10 relaxed the slabs at a cutoff of 570 eV with the Γ point. rev-vdW-DF2, RPBE-D3 and HSE06-D3 are self-consistent single points on those structures, at 510 eV. D3 is the dftd3 library's, with zero damping for RPBE and Becke–Johnson damping for HSE06. The free adsorbate is in a box, at Γ. The DFT code's cutoffs are the middle of a smooth edge, and its single points have its search for lower electronic states. Its runs with the adsorbate are spin-polarised, with a free moment.", "slab": "The slab was cut from the bulk crystal, with 3 planes, of which the lowest is held. Its (111) planes of Ni have opposed moments, and the lattice is cubic, at that state's relaxed volume. Its back is bare and relaxed. Its cell has 48 Ni and 48 O, and one adsorbate on one side, which is 0.73 per nm².", "search": "The learned potential PET-MAD with D3, the learned potential PET-OMat with D3 and another learned potential proposed poses from 288 starts and 96 further moves. DFT took a few steps in 10 trials, and went on to relax 3. The search was for the whole molecule, and didn't look for its reactions, whose products may lie much lower. Starts were put in contact, so a barrier may lie between the gas and a structure here.", "known_errors": "Against 25 measured energies of small molecules on bare MgO, TiO₂ and ZnO, r²SCAN+rVV10 passed our check. It missed them by 0.12 eV on average (20% of their mean), always binding too strongly, and changes between like cases by 0.08 eV (23%). The other methods' errors in the energies were 9% in rev-vdW-DF2, 17% in RPBE-D3, 24% in HSE06-D3 and 19% in ωB97M-V. None of those adsorbates had B or Cl, so this case counts as unchecked. In 76 adsorptions of molecules on silicon and, less often, its oxide and nitride, mostly weak ones, the mean differences from our values corrected to CCSD(T) were 8% (0.05 eV) for r²SCAN+rVV10, 10% for rev-vdW-DF2, 12% for ωB97M-V, 15% for RPBE-D3 and 17% for HSE06-D3. In 70 random cases, two searches that were at least as thorough as this one differed by over 0.05 eV in five (by up to 1.2 eV, or about 50%), and in a sixth only one of them found a minimum with the molecule whole. So a lower structure is missed in a few per cent or more. In 25 cases, 1.3 to 2 times the area moved the energy by 0.02 eV on average (1%), and 0.19 at most. In 27 cases on nine crystalline faces, a slab half as thick again moved it by 0.01 eV on average (1%) and 0.08 at most, but on rutile TiO₂(110) the thickness moved it by up to 0.3 eV (12%).", "notes": ["No Hubbard U is applied to Ni."], "adsorption_energy_eV": {"r²SCAN+rVV10": -2.39, "rev-vdW-DF2": -2.14, "RPBE-D3": -1.94, "HSE06-D3": -2.46}, "agreement": "The 4 functionals agree on the sign. They span 0.52 eV, or 22% of r²SCAN+rVV10's value.", "log10_of_the_desorption_rate_per_s": {"about": "Only an estimate, which takes the binding energy for the barrier. Its prefactor of 1e16 per second is assumed, and could be off by two or three powers of ten. Each 0.1 eV of error in the energy is about another, and r²SCAN+rVV10 mostly binds too strongly, so the true rate is probably higher, and may lie outside the range. A reaction may come first.", "150 °C": {"r²SCAN+rVV10": -12, "range_over_the_functionals": [-13, -7]}, "300 °C": {"r²SCAN+rVV10": -5, "range_over_the_functionals": [-6, -1]}}, "in_r²SCAN+rVV10": {"geometry": {"about": "A bond here is a distance within 0.4 Å of the sum of two covalent radii, or 0.3 Å with H.", "binding": "Its B is bonded to 1 O of the surface; 3 of its Cl are each bonded to 1 Ni of the surface.", "bonds_to_the_surface": {"adsorbate B (which had bonds to 3 Cl) to surface O (which had bonds to 5 Ni)": {"ang": [1.43], "bond_index_ICOBI": [0.96]}, "adsorbate Cl (which had bonds to 1 B) to surface Ni (which had bonds to 5 O)": {"ang": [2.34, 2.56, 2.63], "bond_index_ICOBI": [0.23, 0.17, 0.14]}}, "height_of_its_lowest_B_over_the_outermost_Ni_and_O_ang": 1.85, "its_most_changed_bonds_free_and_adsorbed_ang": {"B–Cl": [[1.739, 1.921], [1.739, 1.881], [1.739, 1.87]]}, "angles_free_and_adsorbed_deg": {"at its bonded B": [[120.0, 120.0, 120.0], [105.2, 105.8, 114.1]]}, "largest_move_in_the_slab_but_for_H_ang": {"O": 0.43}, "shortest_distance_to_its_periodic_images_ang": 8.81}, "parts_of_the_energy_eV": {"straining_the_slab": 0.77, "straining_the_adsorbate": 2.01, "joining_the_two_in_those_shapes": -5.17}, "rVV10's_term_within_the_whole_eV": -0.44, "bader_charges_e": {"net_on_the_adsorbate's_atoms": 0.1, "at_its_closest_bonds_before_and_after": {"adsorbate B (which had bonds to 3 Cl)": [2.12, 2.15], "surface O (which had bonds to 5 Ni)": [-1.25, -1.49], "adsorbate Cl (which had bonds to 1 B)": [-0.71, -0.66], "surface Ni (which had bonds to 5 O)": [1.25, 1.24]}}, "dipole_of_the_free_adsorbate_debye": 0.0, "shift_of_the_vacuum_level_on_adsorption_eV": 0.66, "moments_muB": {"free_adsorbate": 0.0, "clean_slab": 0.0, "slab_with_the_adsorbate": 0.0, "of_which_on_the_adsorbate_by_hirshfeld": 0.05, "sum_of_the_slab's_atoms'_sizes_clean_and_covered": [77.9, 78.0]}, "vibrations": {"about": "Harmonic and unscaled. The slab is fixed but for atoms bonded to the adsorbate (unless 6.5 or more times as heavy as their partner), so some modes are partly the slab's. The zero-point change is with all of it fixed. The adsorbed list has only modes with over 12% of their kinetic energy on the adsorbate. Modes against the surface are rough, and those under 100 cm⁻¹ aren't listed.", "free_per_cm": [956, 953, 471, 455, 254, 254], "adsorbed_per_cm": [965, 696, 633, 497, 425, 378, 309, 272, 249, 223, 217, 204, 186, 153, 139, 123], "change_of_zero_point_energy_on_adsorption_eV": 0.03}, "other_relaxed_structures": [{"binding": "Its B is bonded to 1 O of the surface; 2 of its Cl are each bonded to 1 Ni of the surface.", "closest_bonds": ["adsorbate B (which had bonds to 3 Cl) to surface O (which had bonds to 5 Ni), 1.43 Å", "adsorbate Cl (which had bonds to 1 B) to surface Ni (which had bonds to 5 O), 2.37 Å"], "energy_from_the_same_zero_eV": -2.39}], "structure": {"about": "In Å, from the slab's nearest atom, with z along the outward normal.", "cell_ang": [[11.737, 0.0, 0.0], [0.0, 11.737, 0.0], [0.0, 0.0, 25.0]], "adsorbate": ["B 0.13 0.11 1.42", "Cl -1.50 0.66 2.16", "Cl 0.77 -1.51 2.11", "Cl 1.41 1.43 1.95"], "nearest_atoms_of_the_slab": ["O 0.00 0.00 0.00", "Ni 1.54 1.53 -0.39", "Ni 1.49 -1.56 -0.34", "Ni -1.55 1.48 -0.35", "Ni -1.54 -1.54 -0.42", "O -0.05 -2.97 -0.48", "O -2.97 -0.05 -0.48", "O -0.04 2.93 -0.46", "O 2.94 -0.04 -0.46", "O 2.96 2.96 -0.48", "O 2.93 -2.98 -0.45", "O -2.98 2.92 -0.45", "Ni 1.44 4.39 -0.45", "Ni 4.39 1.44 -0.45"]}}, "orbital_levels_from_the_vacuum_eV": {"about": "A thin slab's edges differ from a thick crystal's, and may be those of either face. An empty level within 1.2 eV of the vacuum is left out.", "r²SCAN+rVV10": {"clean_slab_over_the_whole_zone": {"highest_filled": -4.78, "lowest_empty": -2.9}, "free_adsorbate": {"highest_filled": -8.0, "lowest_empty": -2.4}, "with_the_adsorbate_on_the_mesh": {"highest_filled": -5.39, "lowest_empty": -3.64, "shares_of_those_on_the_adsorbate": [0.0, 0.01]}}, "HSE06": {"clean_slab_over_the_whole_zone": {"highest_filled": -5.59, "lowest_empty": -2.0}, "free_adsorbate": {"highest_filled": -8.71, "lowest_empty": -2.19}, "with_the_adsorbate_on_the_mesh": {"highest_filled": -6.34, "lowest_empty": -2.69, "shares_of_those_on_the_adsorbate": [0.0, 0.01]}}}, "runs_below": "They are those on the slab with its adsorbate, and any that ran out of memory. The references' had like inputs, and are left out with their warnings. The first steps were stopped after six on purpose, which the DFT code can call a failure.", "run_times": ["relaxations with a learned potential, and not DFT (100 atoms): 8 s on one shared H100.", "search for poses with the learned potential PET-MAD-S 1.6.0 and D3 (100 atoms): 1,235 s on 16 vCPUs (AMD EPYC).", "search for poses with the learned potential PET-OMat-S 1.0.0 and D3 (100 atoms): 680 s on 16 vCPUs (AMD EPYC).", "r²SCAN+rVV10 first steps from several poses in the DFT code, 3 runs (100 atoms): 571 to 1,279 s each on 8 vCPUs (AMD EPYC, Intel Xeon).", "r²SCAN+rVV10 relaxation, 2 runs (100 atoms): 77 to 344 s each on 8 vCPUs (AMD EPYC, Intel Xeon).", "r²SCAN+rVV10 forces at displaced structures, for vibrations, in the DFT code (100 atoms): 6,812 s on 8 vCPUs (Intel Xeon).", "r²SCAN+rVV10 single point, 2 runs (100 atoms): 454 to 603 s each on 8 vCPUs (AMD EPYC, Intel Xeon).", "rev-vdW-DF2 and RPBE single points (100 atoms): 360 s on 8 vCPUs (Intel Xeon).", "run in the DFT code that needed more memory: 1,404 s on 8 vCPUs (Intel Xeon).", "HSE06 single point (100 atoms): 2,074 s on 16 vCPUs (Intel Xeon)."]}